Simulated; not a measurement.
{"material": "amorphous Si₆₄C₂₉N₇ at 2.428 g/cm³", "family": "covalent amorphous films", "design": {"base": "Si", "second": "N", "second_percent": 7, "third": "C", "third_percent": 29, "fourth": null, "fourth_percent": 0, "packing": 96}, "nominal_atomic_percent": {"C": 29.0, "N": 7.0, "Si": 64.0}, "method": "One cell of this glass, which learned potentials quenched from the melt and DFT then relaxed. One cell's values scatter about the glass's. Springs hindered gas molecules from forming while it was hot, and where there is Si they also hinder any O from bonding to C or H. The density is an input. So fast a quench leaves far more dangling bonds than a real film has, and the composition may really crystallise or unmix. VASP then calculated the cells in r²SCAN+rVV10 at one k-point, without spin. A cell counts as relaxed if no force is over 0.15 eV/Å. A learned potential proposes how the ions follow a strain or a field, and directions in which it slides are pinned. That can leave one cell's modulus a fifth too high. The moduli are Voigt's averages, an upper bound. Neighbours are counted within 0.4 Å of the sum of their covalent radii but not across four-membered rings, and their means are over the atoms other than hydrogen. The mean bond length averages each kind of bond's median, and leaves out bonds to hydrogen. The formation energy is from the elements' crystals and molecules, whose runs had their own cutoff and k-meshes, with no correction. The electrons' responses are plain r²SCAN's. The spectrum is of independent electrons on a finer mesh, with the empty bands raised by HSE06's shift. The index is at 633 nm, from ε∞ in a finite field, with that spectrum's dispersion. A defect's absorption can pull a cell's index below √ε∞.", "check_against_measurements": {"summary": "Against measurements on deposited films, at their measured densities, this method's mean error, and its root-mean-square error in a change, were: Young's modulus 15% high and 31% (9 cases, and 4 with no value); index 31% high and 76% (10 cases, and 7 with no value); dielectric constant κ 4% low and 23% (13 cases, and 1 with no value). Over amorphous materials of all sorts, they were 1% high and 2% for 50 bond lengths, and 1% high and 13% for 53 coordination numbers. The index did no better than predicting no change. No formation energy or thermal conductivity was compared.", "properties": {"Young's modulus": {"bar": "missed, with an error in a change of 31%, against a bar of 22% and 143% for predicting no change", "least_change_taken_as_resolved": "37%"}, "dielectric constant κ": {"bar": "missed, with an error in a change of 23%, against a bar of 15% and 40% for predicting no change", "least_change_taken_as_resolved": "27%"}, "mean bond length": {"bar": "missed, with an error in a change of 2.7% among films, against a bar of 2% and 22% for predicting no change", "least_change_taken_as_resolved": "4%"}, "mean coordination number": {"bar": "missed, with an error in a change of 13% (15% among films), against a bar of 10% and 69% for predicting no change", "least_change_taken_as_resolved": "17%"}}, "failed": {"refractive index": "an error in a change of 76%, against a bar of 3.5% and 18% for predicting no change"}}, "atoms_in_the_cell": {"C": 29, "N": 8, "Si": 65}, "density_g_per_cm3": 2.428, "youngs_modulus_gpa": 166.505, "mean_coordination": 3.804, "mean_bond_length_angstrom": 2.059, "formation_energy_ev_per_atom": 0.115, "pressure_gpa": -7.35, "bulk_modulus_gpa": 82.172, "shear_modulus_gpa": 71.628, "failures": [], "structure_from_the_learned_potential": {"cubic_cell_side_angstrom": 11.606, "positions_angstrom": {"C": [[5.999, 11.174, 7.631], [1.154, 2.835, 10.642], [8.898, 0.261, 8.472], [0.279, 0.823, 8.304], [1.932, 10.781, 3.671], [6.758, 11.559, 11.446], [4.778, 10.818, 4.728], [4.084, 1.391, 11.042], [9.978, 11.525, 11.211], [0.919, 7.008, 9.542], [2.86, 8.762, 1.549], [5.672, 7.691, 11.467], [11.583, 8.94, 0.336], [1.433, 0.216, 0.971], [7.664, 5.624, 8.209], [10.453, 10.977, 2.69], [9.992, 3.065, 8.464], [7.219, 11.517, 2.762], [5.092, 3.876, 9.126], [8.38, 9.134, 1.044], [5.837, 8.698, 2.852], [10.749, 9.553, 8.928], [1.064, 6.269, 2.215], [9.513, 7.182, 10.375], [11.539, 10.35, 5.868], [10.013, 6.602, 1.797], [7.181, 2.472, 7.083], [9.006, 8.198, 7.207], [7.711, 9.476, 9.716]], "N": [[4.39, 11.145, 1.67], [10.675, 5.809, 7.576], [7.091, 6.341, 1.594], [10.303, 4.049, 5.427], [0.494, 8.014, 6.744], [10.027, 1.427, 6.08], [0.845, 3.667, 7.595], [0.248, 8.504, 3.304]], "Si": [[2.689, 10.678, 1.893], [10.432, 1.312, 2.774], [8.173, 10.439, 11.287], [7.283, 8.356, 6.272], [6.214, 10.455, 6.006], [10.721, 9.084, 7.037], [1.103, 8.148, 1.74], [4.178, 1.011, 5.274], [11.557, 0.578, 6.353], [8.834, 3.406, 9.934], [0.645, 6.601, 7.683], [2.335, 9.898, 8.706], [5.566, 1.286, 7.368], [6.728, 8.09, 1.332], [4.943, 11.369, 11.505], [7.113, 1.129, 1.192], [2.058, 0.538, 8.853], [9.459, 1.7, 0.285], [1.583, 9.383, 6.48], [11.282, 10.824, 0.846], [6.126, 8.435, 9.778], [7.533, 8.295, 3.899], [0.139, 10.129, 3.912], [10.815, 4.14, 7.145], [1.823, 0.91, 4.55], [7.143, 2.647, 5.165], [10.441, 11.388, 9.275], [3.754, 8.094, 11.507], [0.235, 2.613, 8.869], [1.209, 1.765, 2.217], [9.826, 7.989, 0.513], [3.93, 8.052, 3.011], [9.609, 2.543, 4.809], [4.26, 2.049, 9.18], [6.431, 5.971, 11.604], [8.424, 6.333, 2.743], [11.603, 3.087, 0.569], [4.103, 5.397, 8.456], [2.154, 1.173, 11.049], [6.166, 6.834, 7.947], [9.59, 5.581, 4.787], [8.285, 5.741, 10.076], [4.737, 3.078, 4.257], [11.403, 5.454, 1.054], [9.174, 8.556, 9.109], [11.099, 6.177, 10.384], [4.246, 9.721, 9.914], [11.197, 6.87, 3.312], [9.087, 6.343, 7.035], [2.779, 5.751, 2.911], [4.916, 4.274, 10.975], [2.6, 6.355, 10.242], [2.947, 4.446, 4.889], [3.153, 9.711, 4.659], [6.931, 3.803, 8.425], [3.26, 3.467, 2.063], [8.985, 1.752, 7.521], [2.43, 4.208, 11.25], [7.368, 0.411, 4.552], [5.024, 2.445, 0.74], [7.416, 10.993, 8.7], [5.518, 10.587, 2.924], [8.63, 10.159, 2.662], [2.118, 4.835, 7.106], [0.55, 8.853, 9.987]]}}, "structure_relaxed_by_dft": {"cubic_cell_side_angstrom": 11.606, "positions_angstrom": {"C": [[5.93, 11.138, 7.679], [1.168, 2.813, 10.565], [8.856, 0.213, 8.435], [0.246, 0.794, 8.283], [1.94, 10.798, 3.661], [6.7, 11.5, 11.398], [4.798, 10.871, 4.72], [4.029, 1.374, 11.058], [9.902, 11.481, 11.195], [0.923, 7.025, 9.47], [2.862, 8.791, 1.534], [5.65, 7.66, 11.47], [11.573, 8.919, 0.312], [1.382, 0.182, 0.944], [7.653, 5.608, 8.231], [10.416, 10.992, 2.662], [9.972, 3.045, 8.461], [7.207, 11.525, 2.747], [5.056, 3.863, 9.168], [8.364, 9.113, 1.034], [5.847, 8.705, 2.851], [10.727, 9.535, 8.9], [1.136, 6.316, 2.266], [9.513, 7.163, 10.375], [11.533, 10.357, 5.848], [10.058, 6.606, 1.808], [7.163, 2.451, 7.135], [8.984, 8.19, 7.191], [7.681, 9.424, 9.703]], "N": [[4.376, 11.137, 1.651], [10.651, 5.792, 7.573], [7.124, 6.327, 1.583], [10.289, 4.044, 5.421], [0.464, 7.996, 6.677], [9.976, 1.407, 6.044], [0.819, 3.644, 7.574], [0.235, 8.552, 3.286]], "Si": [[2.67, 10.687, 1.873], [10.345, 1.368, 2.611], [8.12, 10.388, 11.262], [7.257, 8.337, 6.267], [6.2, 10.437, 6.048], [10.695, 9.087, 7.007], [1.114, 8.182, 1.739], [4.19, 1.083, 5.281], [11.526, 0.577, 6.347], [8.878, 3.384, 9.993], [0.619, 6.59, 7.633], [2.328, 9.875, 8.659], [5.536, 1.271, 7.405], [6.725, 8.076, 1.323], [4.899, 11.338, 11.488], [7.061, 1.088, 1.155], [2.038, 0.507, 8.821], [9.277, 1.619, 0.314], [1.565, 9.359, 6.448], [11.235, 10.8, 0.821], [6.096, 8.402, 9.769], [7.546, 8.315, 3.902], [0.12, 10.174, 3.891], [10.783, 4.12, 7.151], [1.847, 0.946, 4.506], [7.202, 2.672, 5.228], [10.391, 11.361, 9.26], [3.731, 8.075, 11.511], [0.203, 2.576, 8.856], [1.054, 1.632, 2.274], [9.817, 7.992, 0.523], [3.951, 8.104, 3.011], [9.616, 2.538, 4.77], [4.226, 2.026, 9.191], [6.411, 5.941, 0.017], [8.449, 6.311, 2.728], [0.728, 3.39, 0.744], [4.084, 5.378, 8.416], [2.114, 1.129, 11.027], [6.149, 6.816, 7.938], [9.59, 5.587, 4.809], [8.279, 5.71, 10.094], [4.966, 3.166, 4.455], [11.489, 5.509, 1.093], [9.154, 8.54, 9.088], [11.149, 6.273, 10.421], [4.214, 9.684, 9.906], [11.215, 6.915, 3.325], [9.058, 6.329, 7.046], [2.916, 5.881, 2.946], [4.89, 4.234, 11.036], [2.607, 6.389, 10.146], [3.085, 4.508, 4.88], [3.168, 9.737, 4.648], [6.931, 3.78, 8.482], [3.853, 3.69, 2.514], [8.95, 1.718, 7.525], [2.431, 4.286, 11.101], [7.223, 0.404, 4.548], [4.972, 2.4, 0.798], [7.365, 10.968, 8.735], [5.516, 10.587, 2.9], [8.624, 10.154, 2.64], [2.081, 4.797, 7.057], [0.534, 8.882, 9.951]]}}, "run_times": ["melt and quenches on learned NEPs in LAMMPS, and an anneal on PET-MAD-S 1.6, 6 runs (98 to 102 atoms): 3,094 to 6,412 s each on 4 vCPUs (AMD EPYC, Intel Xeon).", "r²SCAN+rVV10 relaxation in VASP, 6 runs (98 to 102 atoms): 546 to 1,542 s each on 16 vCPUs (AMD EPYC, Intel Xeon).", "r²SCAN response to a field in VASP, 3 runs (98 to 102 atoms): 1,518 to 3,405 s each on 16 vCPUs (AMD EPYC).", "r²SCAN+rVV10 force constants in VASP, 3 runs (98 to 102 atoms): 389 to 747 s each on 16 vCPUs (Intel Xeon).", "r²SCAN+rVV10 elastic constants in VASP, 6 runs (98 to 102 atoms): 754 to 1,450 s each on 16 vCPUs (AMD EPYC, Intel Xeon).", "HSE06 levels in VASP, 4 runs (98 to 102 atoms): 106 to 171 s each on 16 vCPUs (AMD EPYC).", "r²SCAN optical spectrum in VASP, 4 runs (98 to 102 atoms): 412 to 1,102 s each on 16 vCPUs (AMD EPYC).", "r²SCAN response to a field in VASP, with no result: 82 s on 16 vCPUs (AMD EPYC)."]}